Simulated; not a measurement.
{"formula": "VRuSb", "space_group": "F-43m", "property": "point defect", "of": {"defect": "interstitial H"}, "method": {"name": "HSE06 supercell at one k-point, with the atoms held where r²SCAN left them after a search in PBEsol, and corrected for its size", "program": "VASP 6.6.1, with our DFT code for the band gap and the permittivities, and pydefect 0.10.1 for the correction", "known_error": "Hydrogen's levels were 0.09 eV from measured ones on average in eight semiconductors."}, "notes": ["Charges from +1 to −1 were calculated, in a supercell of 48 atoms whose images lie 10.4 Å apart. There, at one mean-value k-point, away from Γ, VASP relaxed twelve defect structures with PBEsol, and then, with r²SCAN, the best at each charge that the defect held. A relaxation stops, often at its first step in the second functional, once it is predicted to gain under 4 meV more in the first or 8 meV in the second, and that gain is counted. One that runs out of steps may have up to 50 meV left. The size correction (after Kumagai and Oba) uses a static permittivity of 49.", "Only its likeliest places were calculated, so a lower one may have been missed. Only the nearest neighbours are listed, so longer bonds may be left out."], "caution": "Some of these results are doubtful; see the notes after them.", "values": {"host_band_gap_eV": 1.16}, "structure": {"cell": {"a": 6.007}, "sites": [["V", "4a", 0, 0, 0], ["Ru", "4c", 0.25, 0.25, 0.25], ["Sb", "4b", 0.5, 0.5, 0.5]], "relaxed_in": "r²SCAN", "starting_structure": "a calculated one from the Materials Project"}, "ground_state": {"method": "r²SCAN", "program": "our DFT code", "energy_above_hull_meV_per_atom": 14, "magnetic_order": "none"}, "notes_on_the_results": {"notes": ["VASP then ran HSE06 on two of the defect's structures and on the perfect cell, with the atoms held. Those are the states that were stable in r²SCAN or might become so, and the hybrid hasn't tested any other charge. The valence-band top is the perfect cell's highest level, moved by r²SCAN's step from its k-point to the true top, and the gap of 1.2 eV is HSE06's by our DFT code. These values leave out spin–orbit coupling, which narrows the ground state's gap by 0.03 eV.", "As the Fermi level rises through the gap, the defect's charge goes from +1 to −1. (+1/−1) lies 1.05 eV above the valence-band top and 0.11 eV below the conduction-band bottom. It takes more than one electron at once (negative U), and there the charge 0 lies 0.11 eV higher by a hydrogen-like estimate.", "Counting from the valence-band top, the study from r²SCAN's energies, in the same gap, has (+1/−1) at 1.09 eV.", "At a charge of +1, it has 1 Ru at 1.63 Å. At a charge of −1, it has 1 V at 1.60 Å.", "The level (+1/−1) lies so near the conduction-band bottom that the charge −1 may not be stable.", "The remaining notes are on the crystal's structure and ground state.", "In r²SCAN, a gap as narrow as this crystal's is often half the real one, or less."]}, "run_times": {"this_property": ["Our DFT code, r²SCAN single point (3 atoms, 6×6×6 k-mesh): 3 s on 4 vCPUs (AMD EPYC).", "Our DFT code, HSE06 single point with band energies (3 atoms, 7×7×7 k-mesh, bands at 7 k-points): 32 s on 16 vCPUs (AMD EPYC).", "Our DFT code, r²SCAN single point with band energies (3 atoms, 7×7×7 k-mesh, bands at 4 k-points): 3 s on 4 vCPUs (AMD EPYC).", "Our DFT code, r²SCAN DFPT Γ-point phonons, permittivity and Born charges with their ground state (3 atoms, 432 k-points, further k-points of its own for the field's response): 19 s on 4 vCPUs (AMD EPYC).", "pydefect, finite-size charge corrections, 14 runs: 1 to 3 s each on 4 vCPUs, summing to 27 s.", "Its runs, timed or not, include those on the perfect crystal, and the semilocal search for the defect's structures."]}}